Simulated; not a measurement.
{"formula": "Ca2PdCu3Sn4", "space_group": "P-4m2", "property": "relaxed structure and formation energy", "method": {"name": "r²SCAN", "program": "dft", "known_error": "On alloys and other crystals with few anions or none in our tests, it missed measured formation enthalpies by 0.05 eV per atom and volumes by 1.5% on average. Its competing phases and elements may have used any of our builds. Put on one zero, their energies agreed within 0.13 meV per atom in nine of ten, but about one magnetic run in fifty ended in another state."}, "notes": ["A learned potential took the relaxation's first steps, and DFT finished it. No distortion of lower symmetry was looked for, except any that an order of spins or orbitals brings, so the crystal may be unstable against one.", "The values with spin–orbit coupling rest on a further run, with no atom moved. All the others leave it out.", "The hull is built from a list of measured and predicted phases of these elements, in the same method. Most of those were relaxed by a learned potential and then loosely by DFT, which in a few left the potential's cell as it was.", "In our tests the cohesive energies of 22 transition metals missed by 0.4 eV per atom on average, and a compound carries its elements' errors in proportion.", "The states at the Fermi level are averaged over about 0.1 eV.", "A label such as Cu1 counts that element's sites, in the structure's order.", "The formation energy is relative to fcc Ca, fcc Pd (ferromagnetic in r²SCAN, unlike the real metal; the moments lower that metal by about 10 meV per Pd atom), fcc Cu and grey Sn.", "Our list of phases has no other structure of this formula, so none was compared.", "r²SCAN puts grey tin, the reference for Sn, about 0.1 eV per atom too far below white tin, the metal (against the real difference in Mehl et al., arXiv:2010.07168). So a metal's formation energy can be about 0.1 eV too high for each Sn atom, as our fit to measured intermetallics also finds, with a wide scatter. That changes its energy above the hull only where elemental Sn is a competing phase."], "values": {"formation_energy_eV_per_atom": -0.397, "energy_above_hull_meV_per_atom": 47, "cohesive_energy_eV_per_atom": 3.7, "band_gap_eV": 0.0, "states_at_fermi_level_per_eV_per_atom": 0.42, "unenhanced_sommerfeld_coefficient_mJ_per_K2_per_mol_of_atoms": 1.0, "density_g_per_cm3": 6.61, "volume_Å3_per_atom": 21.41, "magnetic_order": "none", "formation_energy_with_spin_orbit_eV_per_atom": -0.395, "band_gap_with_spin_orbit_eV": 0.0, "states_at_fermi_level_with_spin_orbit_per_eV_per_atom": 0.42, "dimensions_of_bonding": 3, "is_polar": false, "nearest_neighbours_Å": {"Cu–Sn": 2.53, "Pd–Sn": 2.63, "Ca–Sn": 3.38}, "neighbours": {"Ca": "8 Sn (4 at 3.38 and 4 at 3.57 Å), 2 Pd at 3.40 Å and 6 Cu (2 at 3.40 and 4 at 3.44 Å) [1 more Sn at 3.93 Å]", "Pd": "4 Sn at 2.63 Å, 4 Cu at 3.17 Å and 4 Ca at 3.40 Å", "Cu1": "4 Sn at 2.63 Å, 4 Pd at 3.17 Å and 4 Ca at 3.40 Å", "Cu2": "5 Sn (1 at 2.53 and 4 at 2.66 Å) and 4 Ca at 3.44 Å", "Sn1 and Sn2": "4 Cu at 2.66 Å, 4 Sn at 3.17 Å and 4 Ca at 3.57 Å [distorted cuboctahedron]", "Sn3": "3 Cu (1 at 2.53 and 2 at 2.63 Å), 2 Pd at 2.63 Å and 4 Ca at 3.38 Å [1 more Ca at 3.93 Å]"}, "lowest_mixture_of_other_formulas": [{"formula": "CaCu2Sn2", "space_group": "C2/m", "share_of_atoms": 0.5, "formation_energy_eV_per_atom": -0.338, "structure_is_from": "the Materials Project"}, {"formula": "CaPdSn2", "space_group": "Cmcm", "share_of_atoms": 0.4, "formation_energy_eV_per_atom": -0.685, "structure_is_from": "the Materials Project"}, {"formula": "Cu", "share_of_atoms": 0.1}], "energy_above_that_mixture_meV_per_atom": 47}, "structure": {"cell": {"a": 4.481, "c": 10.666}, "sites": [["Ca", "2g", 0, 0.5, 0.2396], ["Pd", "1a", 0, 0, 0], ["Cu", "1b", 0.5, 0.5, 0], ["Cu", "2g", 0, 0.5, 0.6343], ["Sn", "1c", 0.5, 0.5, 0.5], ["Sn", "1d", 0, 0, 0.5], ["Sn", "2g", 0, 0.5, 0.8715]], "relaxed_in": "r²SCAN", "before_relaxation": {"source": "a calculated one from the Alexandria database", "space_group": "P-4m2", "cell": {"a": 4.557, "c": 10.638}, "sites": [["Ca", "2g", 0, 0.5, 0.2383], ["Pd", "1a", 0, 0, 0], ["Cu", "1b", 0.5, 0.5, 0], ["Cu", "2g", 0, 0.5, 0.6325], ["Sn", "1c", 0.5, 0.5, 0.5], ["Sn", "1d", 0, 0, 0.5], ["Sn", "2g", 0, 0.5, 0.8713]]}}, "notes_on_the_results": {"notes": ["No lower state came from starting with parallel spins."]}, "run_times": {"relaxation_and_ground_state": ["The learned potential PET-MAD, first guess at the structure, which DFT may not use (10 atoms): 14 s on 4 vCPUs (AMD EPYC).", "r²SCAN single point, 5 runs (10 atoms): from 10 s (144 k-points, light settings) to 21 s (384 k-points) on 4 vCPUs (AMD EPYC), summing to 88 s.", "r²SCAN relaxation, 2 runs (10 atoms): 13 s (384 k-points, 5 steps) and 15 s (196 k-points, 6 steps) on 16 vCPUs (AMD EPYC).", "r²SCAN single point with band energies (10 atoms, 216 k-points, bands at 121 k-points): 17 s on 16 vCPUs (AMD EPYC).", "r²SCAN single point with density of states (10 atoms, 147 k-points, 1,176-point k-mesh for the density of states): 16 s on 16 vCPUs (AMD EPYC).", "r²SCAN+SOC single point with density of states (10 atoms, 147 k-points, 1,176-point k-mesh for the density of states): 62 s on 16 vCPUs (AMD EPYC).", "Together these used 40 vCPU-minutes."]}}